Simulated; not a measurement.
{"material": "amorphous SiO₂/largely crystalline HfO₂ with an oxide layer of 50% Ba and 50% Sc", "family": "dipole layers between amorphous silica and largely crystalline hafnia", "design": {"dopant": "Sc", "codopant": "Ba", "share": 50}, "added_cations_1e14_per_cm2": {"Ba": 3.63, "Sc": 3.63}, "method": "Learned potentials made this structure. NEP89 quenched the two films, and PET-MAD relaxed them, and then, with every mass set to 25 u, melted the middle of the stack at 5000 K, held it at 3200 K for 4.5 ps, cooled it to 1400 K in 9 ps and then to 100 K, and relaxed it. r²SCAN at 500 eV (PAW, Γ point, dipole correction) then relaxed it for up to 12 steps, towards 0.12 eV/Å. Atoms tagged 0 stayed where the potentials put them, and those tagged 2 moved as one body. The undoped stacks' and crystalline oxides' values were calculated beforehand in the DFT code, with the same PAW files. A threshold shift is the vacuum step of a blank, which is the same stack with a layer of HfO₂, less this stack's.", "check_against_measurements": "This method missed its check: for six elements, differences between mean shifts were 0.32 V off, where 0.25 was allowed and predicting no change gives 0.44. That supports a large change's direction, and not its size. The other quantities are unchecked. No measured shift was compared for Ba. Measured with Sc alone, in other stacks: −0.05 V for a whole film of its oxide, with fixed charge taken out (Adachi et al., ECS Transactions 11(4), 157, 2007).", "limits": "There is no silicon channel, gate metal or fixed charge, and the layer was put at the interface by hand. The potentials have no explicit long-range electrostatics. PET-MAD's energies favour large dipoles more than r²SCAN's do, so it probably exaggerates differences between layers. The slab's free faces can set its gap. The melt's height is fixed by an assumed volume for each oxide, which the added thickness mostly repeats.", "note": "This is one small glass. Its step scatters from glass to glass by 0.6 to 1.2 V, depending on the layer, so only the mean of many is a prediction. A state's shares are as the DFT code divides it among the atoms, and another division would give other shares.", "zero_of_the_shifts": "The blank only adds HfO₂ to HfO₂, which should shift nothing, yet its vacuum step lies 0.26 ± 0.05 V from that of the stack with no layer, for an unknown cause. So the zero of these shifts is unsure by about that much, and those from the blank were mostly more negative than the measured ones.", "threshold_shift_of_all_cells_V": {"mean": -0.88, "standard_error": 0.081, "cells": 128, "mean_from_the_stack_with_no_layer": -0.615}, "r2SCAN": {"vacuum_step_hafnia_less_silica_eV": 0.202, "slab_gap_eV": 3.944, "highest_filled_state_shares": {"Si": 0.0, "O": 0.95, "Hf": 0.04, "Ba": 0.0, "Sc": 0.0}, "lowest_empty_state_shares": {"Si": 0.29, "O": 0.68, "Hf": 0.0, "Ba": 0.02, "Sc": 0.01}, "threshold_shift_V": -1.828, "largest_force_left_eV_per_angstrom": 0.078, "dopants": {"Ba": {"effective_coordination_number": 5.28, "oxygen_bond_angstrom": 2.671, "share_of_its_oxygens_on_Si": 0.42, "share_of_its_oxygens_on_Hf": 0.53}, "Sc": {"effective_coordination_number": 4.37, "oxygen_bond_angstrom": 2.045, "share_of_its_oxygens_on_Si": 0.38, "share_of_its_oxygens_on_Hf": 0.62}}, "Si_O_Si_bridges": 44, "oxygens_on_one_Si": 8, "O_O_bonds": 0}, "structure_from_the_learned_potentials": {"cell_angstrom": [10.5, 10.5, 29.0], "elements": "Si Si O O Si O O Si O Si Si Si O O O O Si Si O O O O Si O O O O O Si O Si O O O O O Si O Si O Si O O O O O O O O O Si O Si Si Si Si O Si O O O O O Si Si O O O O O O Si O O O O O O Hf O O O O O Hf O O Hf O Hf O O Hf O O O Hf Hf O Hf Hf O O Hf O O O O Hf Hf O Hf Hf Hf O O O O Hf O O O O O O O Hf O Hf Hf O O Hf O O O O Hf Hf Hf O Hf O O O O O Ba Sc O Ba O Ba O O O Ba Sc O Sc O Sc", "tags": "100111101110010111010010101001011010100111000111111010001110000100111010112212212112222221111121121222211212222121211112221111112122212121211122111111111111111111", "positions_angstrom": [[7.43, 4.205, 12.0], [10.06, 7.42, 6.242], [2.42, 7.739, 7.381], [3.747, 8.08, 9.673], [5.18, 6.473, 16.304], [0.67, 3.454, 9.422], [6.288, 5.85, 9.841], [6.4, 3.985, 6.789], [5.767, 10.252, 10.68], [2.602, 1.566, 12.017], [8.719, 1.666, 12.1], [7.18, 6.887, 5.936], [9.618, 8.591, 7.294], [4.225, 1.281, 12.162], [2.889, 2.609, 8.305], [0.799, 9.407, 10.06], [0.664, 3.448, 11.039], [7.603, 4.991, 9.383], [6.654, 5.325, 5.846], [10.1, 2.359, 11.565], [2.307, 5.9, 5.585], [6.117, 7.909, 5.205], [5.126, 5.283, 10.845], [0.992, 3.598, 6.779], [4.191, 4.32, 9.944], [8.722, 7.001, 5.376], [0.237, 4.973, 11.484], [6.251, 1.048, 8.352], [8.091, 9.01, 7.659], [5.842, 4.5, 12.095], [3.432, 8.661, 8.231], [2.181, 0.894, 10.577], [5.107, 9.605, 17.914], [0.709, 1.144, 8.226], [7.726, 3.78, 10.46], [4.889, 4.062, 7.358], [9.521, 5.989, 11.136], [2.571, 5.163, 8.059], [4.986, 8.916, 5.83], [1.984, 7.474, 11.503], [1.588, 0.138, 9.265], [9.926, 7.538, 11.37], [0.806, 8.001, 5.338], [0.138, 6.085, 7.003], [6.625, 2.439, 6.208], [5.969, 10.06, 13.4], [7.908, 1.132, 10.754], [8.294, 5.608, 12.192], [0.668, 9.19, 12.948], [8.947, 5.875, 9.617], [3.535, 7.81, 11.229], [2.778, 10.134, 8.224], [0.752, 8.55, 11.487], [1.266, 2.675, 8.114], [3.678, 4.028, 8.425], [6.469, 0.862, 6.728], [4.364, 6.482, 11.598], [5.016, 10.341, 12.127], [8.941, 0.639, 13.273], [7.447, 4.266, 7.988], [7.717, 10.283, 6.672], [4.834, 8.659, 7.437], [3.55, 8.438, 5.144], [6.938, 0.324, 9.714], [1.484, 5.181, 6.833], [7.299, 7.582, 7.422], [2.104, 3.131, 11.751], [7.817, 9.553, 9.162], [3.72, 10.059, 15.395], [5.354, 0.035, 5.803], [2.028, 1.138, 13.447], [2.321, 7.546, 5.766], [7.672, 9.584, 18.281], [10.424, 9.665, 18.185], [3.605, 4.401, 23.805], [6.05, 7.895, 23.853], [8.109, 4.434, 16.567], [6.37, 6.143, 22.041], [7.487, 0.895, 22.321], [1.542, 8.371, 16.102], [3.649, 6.14, 21.845], [9.388, 6.928, 14.863], [2.418, 7.914, 20.178], [8.904, 9.643, 21.844], [7.488, 4.394, 22.327], [8.858, 7.895, 23.802], [3.604, 0.896, 23.796], [2.239, 7.892, 22.322], [6.045, 0.89, 23.846], [1.285, 4.26, 18.239], [7.726, 0.865, 20.174], [10.206, 7.855, 20.028], [9.093, 9.682, 19.761], [7.742, 4.315, 20.069], [8.852, 0.897, 23.797], [7.836, 2.42, 18.186], [0.979, 7.918, 18.486], [10.152, 6.143, 23.43], [5.019, 0.886, 19.86], [2.239, 4.394, 22.327], [4.904, 9.641, 23.424], [6.369, 2.645, 22.038], [1.124, 9.644, 22.043], [6.665, 4.167, 18.054], [1.195, 0.849, 16.265], [6.049, 4.39, 23.856], [6.644, 0.747, 16.245], [8.898, 2.648, 21.844], [4.901, 6.142, 23.432], [2.235, 0.895, 22.325], [3.648, 2.651, 21.846], [8.991, 6.136, 19.701], [7.49, 7.893, 22.326], [3.983, 2.742, 19.671], [1.12, 6.142, 22.036], [5.294, 2.558, 17.991], [5.004, 4.604, 19.436], [7.711, 7.913, 20.221], [9.171, 2.652, 19.718], [8.856, 4.401, 23.802], [3.652, 9.641, 21.84], [1.118, 2.644, 22.035], [2.477, 0.859, 20.142], [4.988, 7.952, 20.058], [2.59, 2.607, 18.216], [10.004, 6.538, 17.856], [1.163, 0.839, 18.391], [10.266, 0.902, 19.969], [10.151, 9.642, 23.432], [3.706, 6.198, 19.686], [0.8, 7.891, 23.852], [0.795, 0.895, 23.854], [4.901, 2.643, 23.431], [2.183, 6.191, 18.284], [0.799, 4.391, 23.853], [0.007, 2.56, 18.103], [3.608, 7.894, 23.795], [3.83, 9.703, 19.769], [10.15, 2.644, 23.429], [6.382, 8.019, 18.615], [2.555, 4.38, 20.141], [6.473, 0.84, 18.363], [6.375, 9.642, 22.033], [8.898, 6.145, 21.844], [3.923, 9.112, 12.094], [5.473, 4.907, 16.412], [10.253, 4.509, 19.677], [1.317, 6.254, 14.654], [5.709, 9.846, 15.406], [7.356, 6.219, 18.345], [3.443, 2.619, 15.783], [1.477, 4.279, 16.284], [8.45, 8.651, 13.362], [4.65, 6.956, 17.821], [2.476, 9.547, 18.258], [7.912, 2.946, 12.866], [9.099, 2.185, 15.754], [1.656, 10.152, 14.784], [6.485, 7.559, 16.163], [3.385, 8.548, 16.672], [4.012, 7.028, 15.354], [8.502, 6.34, 16.437]]}, "structure_after_r2SCAN": {"cell_angstrom": [10.5, 10.5, 29.0], "elements": "Si Si O O Si O O Si O Si Si Si O O O O Si Si O O O O Si O O O O O Si O Si O O O O O Si O Si O Si O O O O O O O O O Si O Si Si Si Si O Si O O O O O Si Si O O O O O O Si O O O O O O Hf O O O O O Hf O O Hf O Hf O O Hf O O O Hf Hf O Hf Hf O O Hf O O O O Hf Hf O Hf Hf Hf O O O O Hf O O O O O O O Hf O Hf Hf O O Hf O O O O Hf Hf Hf O Hf O O O O O Ba Sc O Ba O Ba O O O Ba Sc O Sc O Sc", "tags": "100111101110010111010010101001011010100111000111111010001110000100111010112212212112222221111121121222211212222121211112221111112122212121211122111111111111111111", "positions_angstrom": [[7.323, 4.204, 11.968], [10.06, 7.42, 6.242], [2.42, 7.739, 7.381], [3.709, 8.022, 9.645], [4.3, 6.777, 15.846], [0.58, 3.506, 9.323], [6.217, 5.904, 9.848], [6.4, 3.985, 6.789], [5.69, 10.287, 10.62], [2.455, 1.666, 11.871], [8.72, 1.719, 12.067], [7.18, 6.887, 5.936], [9.618, 8.591, 7.294], [4.056, 1.358, 12.007], [2.889, 2.609, 8.305], [0.705, 9.345, 9.838], [0.608, 3.549, 10.933], [7.492, 4.991, 9.382], [6.654, 5.325, 5.846], [10.009, 2.51, 11.476], [2.307, 5.9, 5.585], [6.117, 7.909, 5.205], [5.048, 5.334, 10.859], [0.992, 3.598, 6.779], [4.188, 4.325, 9.933], [8.722, 7.001, 5.376], [0.225, 5.07, 11.377], [6.251, 1.048, 8.352], [8.091, 9.01, 7.659], [5.762, 4.574, 12.121], [3.432, 8.661, 8.231], [2.023, 0.875, 10.517], [4.252, 9.932, 17.427], [0.709, 1.144, 8.226], [7.527, 3.752, 10.423], [4.889, 4.062, 7.358], [9.441, 5.99, 11.041], [2.571, 5.163, 8.059], [4.986, 8.916, 5.83], [1.838, 7.513, 11.418], [1.536, 0.105, 9.198], [9.787, 7.546, 11.204], [0.806, 8.001, 5.338], [0.138, 6.085, 7.003], [6.625, 2.439, 6.208], [5.74, 10.203, 13.296], [7.908, 1.074, 10.766], [8.271, 5.542, 12.109], [0.381, 9.338, 12.638], [8.865, 5.822, 9.541], [3.4, 7.824, 11.204], [2.778, 10.134, 8.224], [0.593, 8.564, 11.289], [1.266, 2.675, 8.114], [3.678, 4.028, 8.425], [6.469, 0.862, 6.728], [4.247, 6.513, 11.599], [4.827, 10.424, 12.01], [9.034, 0.739, 13.263], [7.447, 4.266, 7.988], [7.717, 10.283, 6.672], [4.834, 8.659, 7.437], [3.55, 8.438, 5.144], [6.91, 0.323, 9.708], [1.484, 5.181, 6.833], [7.299, 7.582, 7.422], [2.088, 3.24, 11.512], [7.788, 9.542, 9.161], [2.993, 10.268, 14.97], [5.354, 0.035, 5.803], [1.708, 1.402, 13.232], [2.321, 7.546, 5.766], [6.781, 9.915, 17.782], [9.537, 10.038, 17.714], [2.659, 4.754, 23.324], [5.104, 8.248, 23.372], [7.245, 4.763, 16.119], [5.424, 6.496, 21.56], [6.541, 1.248, 21.84], [0.674, 8.734, 15.699], [2.703, 6.493, 21.364], [8.558, 7.26, 14.433], [1.492, 8.262, 19.69], [7.958, 9.996, 21.363], [6.541, 4.748, 21.846], [7.912, 8.249, 23.321], [2.658, 1.249, 23.315], [1.292, 8.246, 21.842], [5.099, 1.244, 23.365], [0.4, 4.604, 17.792], [6.802, 1.198, 19.705], [9.291, 8.217, 19.541], [8.191, 10.033, 19.284], [6.832, 4.671, 19.594], [7.905, 1.25, 23.316], [6.967, 2.768, 17.757], [0.082, 8.281, 17.996], [9.206, 6.496, 22.949], [4.094, 1.232, 19.39], [1.292, 4.748, 21.846], [3.957, 9.994, 22.944], [5.423, 2.998, 21.558], [0.178, 9.997, 21.562], [5.804, 4.511, 17.603], [0.434, 1.23, 15.884], [5.103, 4.743, 23.376], [5.759, 1.185, 15.864], [7.951, 3.002, 21.364], [3.954, 6.495, 22.952], [1.289, 1.248, 21.844], [2.702, 3.004, 21.365], [8.101, 6.498, 19.233], [6.544, 8.246, 21.846], [3.097, 3.126, 19.228], [0.173, 6.496, 21.555], [4.424, 2.926, 17.577], [4.096, 4.978, 18.977], [6.793, 8.267, 19.747], [8.285, 3.016, 19.28], [7.91, 4.754, 23.322], [2.705, 9.994, 21.359], [0.172, 2.997, 21.554], [1.56, 1.196, 19.686], [4.071, 8.301, 19.582], [1.722, 2.965, 17.787], [9.118, 6.885, 17.381], [0.302, 1.186, 17.974], [9.346, 1.248, 19.521], [9.204, 9.996, 22.951], [2.788, 6.557, 19.211], [-0.146, 8.244, 23.372], [-0.152, 1.248, 23.373], [3.954, 2.997, 22.951], [1.294, 6.549, 17.771], [-0.148, 4.744, 23.372], [-0.852, 2.911, 17.7], [2.661, 8.247, 23.314], [2.93, 10.051, 19.317], [9.203, 2.997, 22.949], [5.494, 8.345, 18.164], [1.639, 4.749, 19.662], [5.586, 1.21, 17.944], [5.428, 9.995, 21.552], [7.951, 6.498, 21.363], [3.764, 9.184, 11.962], [4.604, 5.218, 15.958], [9.348, 4.876, 19.215], [0.537, 6.556, 14.364], [4.995, 10.094, 15.225], [6.482, 6.564, 17.875], [2.684, 2.9, 15.409], [0.577, 4.557, 15.842], [8.0, 8.893, 12.834], [3.77, 7.276, 17.355], [1.613, 9.903, 17.796], [7.791, 2.922, 12.8], [8.337, 2.455, 15.49], [0.851, 10.486, 14.426], [5.601, 7.866, 15.733], [2.542, 8.853, 16.249], [3.123, 7.289, 14.891], [7.613, 6.669, 15.982]]}, "run_times": ["melt and quench of 2 cells with the learned potential PET-MAD, 64 runs (162 atoms): 1,989 to 7,762 s each on 4 vCPUs (AMD EPYC, Intel Xeon).", "r²SCAN relaxation, 128 runs (162 atoms): 109 to 644 s each on 16 vCPUs (AMD EPYC, Intel Xeon).", "HSE06 single point, 4 runs (162 atoms): 524 to 730 s each on 16 vCPUs (AMD EPYC)."]}